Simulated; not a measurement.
{"property": "capture of carriers at a defect's level", "host": "α-quartz SiO₂", "formula": "SiO2", "space_group": "P3_221", "defect": "Ge on a site of Si next to an interstitial Na", "symbol": "Ge_Si–Na_i", "level": "(0/-1)", "method": "Every value is calculated by DFT, and not measured, in our plane-wave PAW DFT code. Each is under its method's name: the screened hybrid HSE06; DD-r²SCAN, which is r²SCAN with a share of 1/ε∞ = 0.417 of unscreened exact exchange; the middle-range hybrid HISS; or plain r²SCAN, whose gap is too narrow. The cell has 144 sites, on r²SCAN's lattice, with one mean-value k-point and smooth cutoffs centred on 510 eV (HSE06 and HISS) and 540 eV (DD-r²SCAN and r²SCAN). Each charge's start came from a search of many sites, shapes and spins in r²SCAN and HSE06, on an earlier build. HSE06 relaxed those starts. To find two states that a downhill path joins, one charge's structure is then given the other charge and relaxed. Each method relaxed both states at those spins, and followed each along the line through the minima, with closed shells kept unpolarised. Lower electronic states were searched for at both minima's structures, and not at the other points. The points take a looser SCF tolerance than the default, which moved a test's energy by under 0.2 meV. Where the carrier leaves its orbital on the defect, the difference of the two curves is extended as a straight line. Levels have Kumagai and Oba's correction (Phys. Rev. B 89, 195205), and count from that method's own band edges. The ions beyond the cell are added, as a second vibration that a point charge displaces, to the relaxation energies, Huang–Rhys factors, light, barriers and cross-sections. Cross-sections follow Alkauskas, Yan and Van de Walle (Phys. Rev. B 90, 075202), on each method's anharmonic curves. All take HSE06's electron–phonon coupling with the bands within 26 meV of the edge, uncorrected for the cell's charge, and a point charge's Sommerfeld factor at HSE06's harmonic mean mass. That analysis is by our own code. There is no spin–orbit coupling, dispersion term, vibrational entropy or narrowing of the gap by vibrations.", "lab_check": {"result": "This kind missed most of the marks that were set before it was compared with measurements. Only its levels passed. The figures are HSE06's, mostly for Si, Ge and GaN, and no gate oxide or silicon nitride was checked.", "levels": "Passed in HSE06 and DD-r²SCAN, and missed in the other two. 55 of 57 were found, and missed by 0.13 eV on average (10% of the gap), and by up to 0.67. DD-r²SCAN's missed by 0.13, HISS's by 0.18 and r²SCAN's by 0.28. Differences within a host missed by 0.14 eV, which is 90% of their mean size, though those over 0.2 eV had the right sign in 93% of pairs. The only three in oxides (Ga₂O₃ and ZnO) were all about 0.4 eV too shallow (34 to 71% of their depth). HSE06's gaps of GaN and AlN are 8% too narrow, and the other hybrids' 5 to 16% too wide. Oxides' gaps may be further off.", "relaxation_energies": "Missed. 20 were too large by 0.17 eV on average (53% of the measured mean), as an offset and not a factor, and the other hybrids' were larger still. In GaN about 0.07 eV of that comes from how the measured ones are defined. Changes within a host were good to 28%, and those over 0.1 eV had the right sign in 96% of pairs. Ten phonon energies were 37% too low, largely as they leave out the ions beyond the cell.", "light": "Missed. All 16 energies were too low, by 0.45 eV on average (17%; DD-r²SCAN's missed by 12% and HISS's by 11%) and by up to 1.3 in ZnO, though changes over 0.2 eV within a host all had the right sign. Ten widths in GaN were within 11% on average, but their order was unreliable.", "cross_sections": "Missed badly. 30 of 44 got a value. The 16 that release under three times their relaxation energy were off by a median factor of 10, and by up to 10⁵. The other 14 were off by a median factor of about 6,000, and by up to 10¹⁰ or more, nearly all too low, as were all 7 at attractive centres.", "barriers": "Missed. The cross-sections' own had a value for only 11, which missed by 0.02 eV on average, or as much as their size. Of the 16 classical barriers on the curves, 8 were under 0.1 eV, and the rest were 0.12 to 2.3 eV. So a high barrier or a small cross-section here doesn't show that the real capture is slow."}, "known_error": "A random sample, of 69 levels of 25 defects, was repeated in HSE06 in a cell about twice as large, at one k-point. In gaps over 2 eV the levels moved by 0.3% of the gap on average, the relaxation energies by 1.5% of their mean and the barriers by 5% of theirs. In narrower gaps those were 1.3%, 7% and 27%, the last mostly in a few cases. Cross-sections typically moved under twofold, but at worst by over 10⁵ (in Ge). By the later, fuller set of those repeats, about one in nine distances between the minima, and one in seven Huang–Rhys factors, moved by 10% or more. Searching 26 crossings in all coordinates changed their barriers by about 20% of their mean, and lowered 5 by over 0.1 eV. In a small cell, VASP's HSE06 repeated 172 sums of the two relaxation energies to 0.3% of their mean in the wider gaps, and to 0.5% in the narrower. In one more it ended in another electronic state, and was 55% higher. A barrier that rests on an extended curve is rough. Searching 61 defects again, with three times the random moves, found a lower state at 7 of their 183 stable charges (4%).", "definitions": "Q is the mass-weighted distance along the straight line from the higher charge's minimum (x = 0) to the lower's (x = 1). A charge's relaxation energy is its energy at the other's structure above its own minimum. Its phonon energy is from the cell's curvature along Q about that minimum, and its Huang–Rhys factor counts the phonons in its relaxation. A barrier on the curves is the least classical energy at which the two states meet, with the carrier at its band's edge. Tunnelling or a crossing off the line can make a real activation energy far lower, and a repulsive centre's field adds to it. Marcus's is (released − λ)²/4λ, for the mean relaxation energy λ, where the two are within twofold. A capture is inverted if it releases more than the final charge's relaxation energy. Light's energies are vertical ones, between the level and that band's edge. They're given where they lie in the gap and both charges keep the carrier on the defect, and don't show that it glows. A width is at half height, for a Gaussian. It takes one vibration along the line for all those in the cell, and so is narrower than they would give wherever soft and stiff ones both take part. A cross-section is for direct capture by many phonons alone, into one final structure, and is the coefficient over √(3kT/m), with the density-of-states mass. It leaves out capture through excited or hydrogen-like states, other vibrations, Auger capture and light, so a real one can be far larger. The carrier is taken to be in its band, though many oxides trap holes by themselves. A host's atom between the sites, with an empty site beside it, has sometimes just swung aside by about 1 Å, with its bonds whole. A small v is a vacancy.", "notes_with_values_in_HSE06_unless_they_name_another_method": ["Some of these results are doubtful; see the notes after them."], "band_gap_eV": {"HSE06": 7.82, "DD-r²SCAN": 10.58, "HISS": 8.97, "r²SCAN": 6.61}, "level_above_valence_band_eV": {"HSE06": 5.44, "DD-r²SCAN": 7.4, "HISS": 6.26, "r²SCAN": 4.55}, "distance_between_the_minima_u½Å": {"HSE06": 3.23, "DD-r²SCAN": 3.25, "HISS": 3.29, "r²SCAN": 3.15}, "longest_move_of_an_atom_Å": {"HSE06": 0.37, "DD-r²SCAN": 0.34, "HISS": 0.36, "r²SCAN": 0.32}, "part_of_each_relaxation_energy_from_ions_beyond_the_cell_eV": 0.33, "states": [{"charge": 0, "net_spin_μB": 1, "structure_in_HSE06": "One Ge lies 0.56 Å from a 4-fold site of Si, with 4 O at 1.82 to 1.91 Å. One Na lies between the sites, with 6 O at 2.19 to 2.40 Å, 1 Ge at 2.76 Å and 1 Si at 2.76 Å. Those two atoms are 2.76 Å apart.", "relaxation_energy_eV": {"HSE06": 1.83, "DD-r²SCAN": 1.97, "HISS": 1.98, "r²SCAN": 1.7}, "phonon_energy_meV": {"HSE06": 38, "DD-r²SCAN": 39, "HISS": 39, "r²SCAN": 36}, "Huang_Rhys_factor": {"HSE06": 43.0, "DD-r²SCAN": 44.0, "HISS": 45.0, "r²SCAN": 40.0}}, {"charge": -1, "net_spin_μB": 0, "structure_in_HSE06": "One O lies between the sites, with 1 Si at 1.56 Å and 1 Na at 2.21 Å. One Ge lies 0.77 Å from a 4-fold site of Si, with 4 O at 1.91 to 2.27 Å. One Na lies between the sites, with 6 O at 2.17 to 2.47 Å and 1 Si at 2.78 Å. A 2-fold site of O is empty, 1.01 Å from the O, 1.44 Å from the Ge and 2.67 Å from the Na.", "relaxation_energy_eV": {"HSE06": 1.82, "DD-r²SCAN": 1.96, "HISS": 1.98, "r²SCAN": 1.71}, "phonon_energy_meV": {"HSE06": 33, "DD-r²SCAN": 34, "HISS": 34, "r²SCAN": 34}, "Huang_Rhys_factor": {"HSE06": 47.0, "DD-r²SCAN": 50.0, "HISS": 51.0, "r²SCAN": 44.0}}], "electron_capture": {"reaction": "Ge_Si–Na_i(0) + e⁻ → Ge_Si–Na_i(-1)", "centre": "neutral", "energy_released_eV": {"HSE06": 2.38, "DD-r²SCAN": 3.18, "HISS": 2.71, "r²SCAN": 2.06}, "barrier_on_the_curves_eV": {"HSE06": 0.05, "HISS": 0.08, "r²SCAN": 0.02}, "Marcus's_barrier_eV": {"HSE06": 0.04, "DD-r²SCAN": 0.19, "HISS": 0.07, "r²SCAN": 0.02}, "emitted_light_eV": {"HSE06": 0.56, "DD-r²SCAN": 1.22, "HISS": 0.73, "r²SCAN": 0.35}, "its_width_at_0_K_eV": {"DD-r²SCAN": 0.73}, "absorbed_light_that_frees_the_carrier_eV": {"HSE06": 4.21, "DD-r²SCAN": 5.16, "HISS": 4.69, "r²SCAN": 3.76}, "direct_multiphonon_cross_section_at_300_K_cm²": {"HSE06": 2e-14, "DD-r²SCAN": 4.1e-16, "HISS": 1e-14, "r²SCAN": 4e-14}, "its_range_among_the_hybrids_in_decades": 1.7, "in_HSE06": {"coupling_eV_per_u½Å": 0.072, "coupling_taken_at": "Ge_Si–Na_i(-1)", "Sommerfeld_factor_at_300_K": 1.0, "coefficient_at_300_K_cm³_per_s": 3.3e-07, "cross_section_cm²": {"150 K": 2.3e-14, "450 K": 2e-14}, "its_activation_energy_near_300_K_eV": 0.0}}, "hole_capture": {"reaction": "Ge_Si–Na_i(-1) + h⁺ → Ge_Si–Na_i(0)", "centre": "attractive", "energy_released_eV": {"HSE06": 5.44, "DD-r²SCAN": 7.4, "HISS": 6.26, "r²SCAN": 4.55}, "barrier_rests_on_an_extended_curve_in": "HSE06", "barrier_on_the_curves_eV": {"HSE06": "over 2.5", "DD-r²SCAN": "over 2.5", "HISS": "over 2.5"}, "Marcus's_barrier_eV": {"HSE06": 1.79, "DD-r²SCAN": "over 2.5", "HISS": 2.31, "r²SCAN": 1.19}, "emitted_light_eV": {"HSE06": 3.61, "DD-r²SCAN": 5.42, "HISS": 4.28, "r²SCAN": 2.85}, "its_width_at_0_K_eV": {"HSE06": 0.69, "DD-r²SCAN": 0.71, "HISS": 0.71, "r²SCAN": 0.67}, "absorbed_light_that_frees_the_carrier_eV": {"HSE06": 7.27, "DD-r²SCAN": 9.36, "HISS": 8.24, "r²SCAN": 6.26}, "doubts_on_the_cross_section": "An attractive centre often captures much faster through its hydrogen-like states.", "direct_multiphonon_cross_section_at_300_K_cm²": {"HSE06": "under 1e-24", "DD-r²SCAN": "under 1e-24", "HISS": "under 1e-24", "r²SCAN": 8.7e-24}, "in_HSE06": {"coupling_eV_per_u½Å": 0.021, "coupling_taken_at": "Ge_Si–Na_i(0)", "Sommerfeld_factor_at_300_K": 63.0}}, "agreement_between_methods": {"the_level_lies": {"in the gap's upper half": "HSE06, DD-r²SCAN, HISS and r²SCAN"}, "the_lower_barrier_on_the_curves_is": {"the electron's": "HSE06, DD-r²SCAN, HISS and r²SCAN"}, "the_electron's_capture_is": {"inverted": "HSE06, DD-r²SCAN, HISS and r²SCAN"}, "the_hole's_capture_is": {"inverted": "HSE06, DD-r²SCAN, HISS and r²SCAN"}, "range_of_λ_among_the_hybrids_as_percent_of_its_mean": 8}, "atoms_in_HSE06": {"orbital_that_takes_the_carrier": "By Löwdin's projections at x = 0.5 and one k-point, which can make like atoms differ, it has 53% on Ge1 (mostly s), 16% on O4 (mostly p) and 14% on O1 (mostly p), and 0% on the half of the atoms that is furthest from the defect.", "bonds_and_near_distances_that_change_most_Å_from_0_to_-1": ["O4–Ge1 1.906 → 2.267", "O4–Na1 2.403 → 2.210", "O3–Ge1 1.852 → 1.986", "O2–Ge1 1.839 → 1.952", "O2–Na1 2.349 → 2.248", "O1–Ge1 1.823 → 1.910"], "columns": "atom | place at x = 0, in Å from the defect's middle | move to x = 1, in Å | moments at x = 0 and 1, in μB | Bader charges likewise", "nearest_atoms": ["Ge1 | -0.71 -0.95 0.71 | -0.09 -0.20 0.03 | 0.49 0.00 | 1.98 1.43", "Na1 | 0.71 0.95 -0.71 | 0.01 -0.11 0.10 | 0.00 0.00 | 0.88 0.88", "O1 | -1.43 -0.90 2.39 | 0.01 0.18 0.11 | 0.16 0.00 | -1.49 -1.56", "O2 | 0.94 -0.34 1.25 | 0.00 -0.07 0.01 | 0.03 0.00 | -1.54 -1.56", "O3 | -1.30 0.71 0.12 | -0.02 -0.03 0.01 | 0.03 0.00 | -1.55 -1.57", "O4 | 0.00 -1.33 -1.02 | 0.21 0.12 -0.27 | 0.17 0.00 | -1.52 -1.60"]}, "curves_in_HSE06": {"columns": "x | Q in u½Å | the cell's energy in eV above its own minimum, of Ge_Si–Na_i(0) | of Ge_Si–Na_i(-1). Brackets mark a point that the curve leaves out, as one charge's electrons are changing their state there or before it, and a dash one that wasn't obtained.", "points": ["-1.22 | -3.94 | 2.459 | (5.319)", "-0.87 | -2.81 | 1.375 | (4.326)", "-0.57 | -1.84 | 0.603 | 3.370", "-0.29 | -0.93 | 0.153 | 2.416", "0.00 | 0.00 | 0.000 | 1.492", "0.25 | 0.81 | 0.107 | 0.836", "0.50 | 1.61 | 0.411 | 0.365", "0.75 | 2.42 | 0.884 | 0.089", "1.00 | 3.23 | 1.499 | 0.000", "1.31 | 4.23 | 2.423 | 0.129", "1.67 | 5.41 | 3.683 | 0.582", "2.06 | 6.67 | 5.182 | 1.382", "2.49 | 8.04 | (6.937) | 2.592"]}, "host_crystal": {"primitive_cell_Å": ["4.9192 0.0000 0.0000", "-2.4596 4.2602 0.0000", "0.0000 0.0000 5.4160"], "supercell_matrix": [[-2, 1, 0], [-2, -3, 0], [2, 1, 2]], "nearest_image_Å": 13, "means_over_directions_in_r²SCAN": {"optical_permittivity": 2.4, "static_permittivity": 4.5, "mean_longitudinal_optical_phonon_meV": 124}, "masses_of_one_band_and_valley_in_HSE06": {"electron": {"density_of_states": 0.49, "harmonic_mean": 0.49}, "hole": {"density_of_states": 4.2, "harmonic_mean": 3.0}}}, "notes_on_the_results": {"notes_with_values_in_HSE06_unless_they_name_another_method": ["Ge_Si–Na_i(0) is never the lowest charge (a negative U), by at least 0.40 eV: +1 and -1 are equal at 5.42 eV from the valence band's edge.", "This Ge_Si–Na_i(-1) lies 0.42 eV above the lowest that was found at that charge, and so is metastable. The level between the two charges' lowest states is at 5.02 eV from the valence band's edge.", "A level that involves a strongly relaxed state can depend on the cell. "]}, "run_times": ["HSE06 relaxation and search for lower electronic states in our DFT code, 4 runs (145 atoms): 22 to 35 s each on one H100.", "HSE06 in our DFT code: both charges' relaxations, the points of both curves, and the searches for lower electronic states (145 atoms): 137 s on one H100.", "HSE06 relaxation of the perfect supercell, and band edges in the primitive cell, in our DFT code (144 atoms): 15 s on one H200.", "HSE06 electron–phonon couplings with the band edges in our DFT code (145 atoms): 112 s on one H100.", "DD-r²SCAN in our DFT code: both charges' relaxations, the points of both curves, and the searches for lower electronic states (145 atoms): 185 s on one H100.", "DD-r²SCAN relaxation of the perfect supercell, and band edges in the primitive cell, in our DFT code (144 atoms): 14 s on one H200.", "HISS in our DFT code: both charges' relaxations, the points of both curves, and the searches for lower electronic states (145 atoms): 231 s on one H100.", "HISS relaxation of the perfect supercell, and band edges in the primitive cell, in our DFT code (144 atoms): 24 s on one H200.", "r²SCAN in our DFT code: both charges' relaxations, the points of both curves, and the searches for lower electronic states (145 atoms): 635 s on 32 vCPUs (AMD EPYC 9755).", "r²SCAN relaxation of the perfect supercell, and band edges in the primitive cell, in our DFT code (144 atoms): 10 s on 32 vCPUs (AMD EPYC)."]}